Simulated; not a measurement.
{"formula": "BaSr2As2", "space_group": "P-3m1", "property": "dielectric response", "method": {"name": "r²SCAN perturbation theory for the field, and r²SCAN+rVV10 finite displacements for the vibrations, at 0 K", "program": "dft", "known_error": "In our tests against measurements, in r²SCAN, electronic permittivities of main-group and closed-shell compounds were typically 4% too high (65 crystals), and static ones under 20 were 4% off (85, mostly measured at room temperature)."}, "notes": ["The indices and the reflectance, at normal incidence, hold well below the gap and above the vibrations, and the polarisability is by Clausius and Mossotti's relation. A single permittivity is a mean over directions, and the single index and the reflectance follow from the mean electronic permittivity. The principal indices are listed lowest first, and the birefringence is their spread.", "Tensors have x along a and y in the plane of a and b, and a Born tensor is that of the atom at its site's listed position, with a row for each direction of the field.", "The listed frequencies are harmonic, at Γ and transverse, with each degenerate set given once. Stability away from Γ wasn't calculated.", "The remaining notes are on the crystal's structure and ground state.", "The gap in r²SCAN+rVV10 is typically 20 to 30% too narrow, by our tests."], "values": {"static_permittivity": 14.3, "electronic_permittivity": 6.53, "ionic_permittivity": 7.79, "refractive_index": 2.56, "principal_refractive_indices": [2.533, 2.533, 2.601], "birefringence": 0.069, "reflectance_below_the_gap": 0.191, "electronic_polarisability_Å3_per_formula_unit": 27.7, "static_permittivity_tensor": [[13.6, 0, 0], [0, 13.6, 0], [0, 0, 15.8]], "electronic_permittivity_tensor": [[6.41, 0, 0], [0, 6.41, 0], [0, 0, 6.77]], "born_charges_e": [{"site": "Ba", "mean": 2.45, "tensor": [[2.65, 0, 0], [0, 2.65, 0], [0, 0, 2.04]]}, {"site": "Sr", "mean": 1.86, "tensor": [[1.77, 0, 0], [0, 1.77, 0], [0, 0, 2.05]]}, {"site": "As", "mean": -3.08, "tensor": [[-3.09, 0, 0], [0, -3.09, 0], [0, 0, -3.07]]}], "infrared_active_frequencies_cm-1": [71, 102, 118, 158], "permittivity_that_each_adds": [2.53, 2.11, 0.9, 2.25], "other_optical_frequencies_cm-1": [80, 114, 131, 161], "highest_polar_longitudinal_frequency_cm-1": 198}, "structure": {"cell": {"a": 5.116, "c": 7.905}, "sites": [["Ba", "1a", 0, 0, 0], ["Sr", "2d", "1/3", "2/3", 0.3496], ["As", "2d", "1/3", "2/3", 0.7591]], "relaxed_in": "r²SCAN+rVV10", "starting_structure": "a calculated one from the Alexandria database"}, "ground_state": {"method": "r²SCAN+rVV10", "program": "dft", "energy_above_hull_meV_per_atom": 2, "magnetic_order": "none"}, "notes_on_the_results": {"notes": ["Of the 7.79 that the ions add to the mean permittivity, 2.53 comes from the vibration at 71 cm⁻¹ (kinetic energy 70% Ba, 16% Sr and 13% As), 2.25 from that at 158 cm⁻¹ (54% As and 46% Sr) and 2.11 from that at 102 cm⁻¹ (51% As and 49% Ba). The polar vibrations' mean frequency, weighted by what each adds and taken over inverse squares, is 96 cm⁻¹.", "The lowest optical vibration's kinetic energy is 70% Ba, 16% Sr and 13% As, and the highest one's 50% Sr and 50% As.", "The structure's symmetry forbids piezoelectricity."]}, "run_times": {"this_property": ["r²SCAN+rVV10 finite-difference Γ-point phonons with their ground state (5 atoms, 108 k-points): 17 s on 16 vCPUs (AMD EPYC).", "r²SCAN DFPT permittivity and Born charges with their ground state (5 atoms, 108 k-points, further k-points of its own for the field's response): 32 s on 4 vCPUs (AMD EPYC).", "Together these used 6.7 vCPU-minutes."]}}